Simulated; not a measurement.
{"material": "amorphous SiO₂/largely crystalline HfO₂ with an oxide layer of Ca", "family": "dipole layers between amorphous silica and largely crystalline hafnia", "design": {"dopant": "Ca", "codopant": null, "share": 50}, "added_cations_1e14_per_cm2": {"Ca": 7.26}, "method": "Learned potentials made this structure. NEP89 quenched the two films, and PET-MAD relaxed them, and then, with every mass set to 25 u, melted the middle of the stack at 5000 K, held it at 3200 K for 4.5 ps, cooled it to 1400 K in 9 ps and then to 100 K, and relaxed it. r²SCAN at 500 eV (PAW, Γ point, dipole correction) then relaxed it for up to 12 steps, towards 0.12 eV/Å. Atoms tagged 0 stayed where the potentials put them, and those tagged 2 moved as one body. The undoped stacks' and crystalline oxides' values were calculated beforehand in the DFT code, with the same PAW files. A threshold shift is the vacuum step of a blank, which is the same stack with a layer of HfO₂, less this stack's.", "check_against_measurements": "This method missed its check: for six elements, differences between mean shifts were 0.32 V off, where 0.25 was allowed and predicting no change gives 0.44. That supports a large change's direction, and not its size. The other quantities are unchecked. No measured shift was compared for Ca.", "limits": "There is no silicon channel, gate metal or fixed charge, and the layer was put at the interface by hand. The potentials have no explicit long-range electrostatics. PET-MAD's energies favour large dipoles more than r²SCAN's do, so it probably exaggerates differences between layers. The slab's free faces can set its gap. The melt's height is fixed by an assumed volume for each oxide, which the added thickness mostly repeats.", "note": "This is one small glass. Its step scatters from glass to glass by 0.6 to 1.2 V, depending on the layer, so only the mean of many is a prediction. A state's shares are as the DFT code divides it among the atoms, and another division would give other shares.", "zero_of_the_shifts": "The blank only adds HfO₂ to HfO₂, which should shift nothing, yet its vacuum step lies 0.26 ± 0.05 V from that of the stack with no layer, for an unknown cause. So the zero of these shifts is unsure by about that much, and those from the blank were mostly more negative than the measured ones.", "threshold_shift_of_all_cells_V": {"mean": -0.842, "standard_error": 0.079, "cells": 128, "mean_from_the_stack_with_no_layer": -0.578}, "r2SCAN": {"vacuum_step_hafnia_less_silica_eV": 0.14, "slab_gap_eV": 3.901, "highest_filled_state_shares": {"Si": 0.0, "O": 0.95, "Hf": 0.04, "Ca": 0.01}, "lowest_empty_state_shares": {"Si": 0.23, "O": 0.71, "Hf": 0.01, "Ca": 0.05}, "threshold_shift_V": -1.613, "largest_force_left_eV_per_angstrom": 0.084, "dopants": {"Ca": {"effective_coordination_number": 4.83, "oxygen_bond_angstrom": 2.332, "share_of_its_oxygens_on_Si": 0.46, "share_of_its_oxygens_on_Hf": 0.64}}, "Si_O_Si_bridges": 43, "oxygens_on_one_Si": 10, "O_O_bonds": 0}, "structure_from_the_learned_potentials": {"cell_angstrom": [10.5, 10.5, 29.0], "elements": "Si Si O O O O O Si O O Si O O O Si O O O Si O O Si Si O O O O Si O O O O Si O Si O Si O Si O O O O O Si O Si Si Si O O Si Si O O O O O O Si O O O O O Si O Si Si O Si O O O O Hf O Hf Hf Hf O O O O O O Hf Hf Hf O O O Hf Hf Hf O O O O O Hf O O O O Hf Hf O O Hf O Hf O O O Hf Hf O O O Hf Hf O O Hf O Hf Hf O Hf O Hf O O O O O O O O O O O O O Ca Ca Ca O O Ca Ca O O O Ca Ca Ca O O", "tags": "0001110101000000110010010001101100011110110111111000000001011011000101102221221221121121121221121121222211112222121212121211112221221111111122221111111111111111", "positions_angstrom": [[7.484, 8.54, 6.447], [7.099, 0.85, 6.435], [1.597, 6.34, 6.104], [5.196, 0.461, 12.318], [5.315, 1.964, 14.467], [6.787, 8.868, 12.018], [4.735, 9.194, 9.113], [2.196, 7.491, 11.566], [6.748, 2.186, 5.569], [9.945, 2.052, 11.451], [2.865, 2.581, 6.572], [6.34, 3.605, 7.679], [8.898, 7.745, 6.493], [1.711, 3.65, 6.135], [1.023, 4.974, 6.746], [5.766, 0.5, 7.335], [5.082, 5.498, 12.015], [0.004, 4.972, 15.119], [5.43, 6.338, 6.21], [4.28, 2.982, 5.932], [7.814, 0.813, 11.907], [6.027, 9.98, 8.585], [9.657, 0.68, 8.265], [9.989, 9.901, 12.036], [5.428, 6.012, 7.825], [2.886, 7.628, 8.061], [1.308, 4.886, 8.348], [5.031, 4.329, 10.94], [1.464, 6.322, 10.686], [9.919, 5.189, 6.554], [6.499, 0.201, 9.937], [8.24, 6.058, 15.939], [6.574, 5.019, 8.462], [10.076, 2.051, 9.06], [5.82, 3.424, 6.138], [9.911, 4.652, 10.218], [6.479, 10.326, 11.541], [3.755, 4.44, 9.896], [4.29, 5.968, 13.369], [6.456, 7.503, 5.78], [1.557, 3.179, 10.325], [9.611, 7.261, 11.054], [7.07, 8.876, 7.995], [3.296, 7.082, 12.646], [9.941, 8.249, 12.32], [6.356, 4.621, 10.011], [9.115, 4.65, 15.868], [4.557, 1.833, 12.958], [9.252, 0.561, 11.168], [3.097, 2.569, 8.171], [2.08, 8.963, 5.975], [1.762, 10.338, 6.806], [2.645, 7.499, 6.456], [8.332, 1.097, 7.455], [2.472, 10.2, 8.249], [7.482, 9.965, 5.635], [10.321, 6.966, 8.505], [2.631, 8.657, 10.505], [4.007, 6.961, 5.767], [10.447, 6.249, 10.044], [2.973, 1.704, 13.162], [2.395, 1.121, 6.051], [9.316, 10.38, 9.662], [5.018, 2.957, 11.82], [0.201, 0.15, 7.135], [9.241, 6.435, 7.384], [7.943, 5.784, 8.075], [10.441, 3.075, 10.245], [3.154, 8.936, 8.983], [1.084, 8.158, 12.569], [2.473, 3.806, 9.145], [5.884, 4.93, 5.482], [5.593, 4.277, 21.501], [5.596, 7.778, 21.494], [8.121, 0.784, 21.695], [0.309, 7.805, 19.353], [8.118, 7.782, 21.692], [4.337, 0.777, 23.078], [5.358, 0.9, 19.34], [9.587, 4.28, 23.09], [2.867, 7.774, 21.685], [4.21, 9.288, 18.954], [4.113, 1.026, 17.568], [0.346, 0.79, 21.497], [3.512, 4.775, 14.128], [6.669, 4.549, 17.763], [4.338, 4.275, 23.084], [0.46, 0.922, 16.145], [2.778, 9.576, 17.523], [5.627, 2.529, 23.458], [9.386, 0.585, 17.46], [0.342, 4.277, 21.507], [9.587, 7.78, 23.079], [8.022, 6.147, 18.1], [0.104, 4.29, 19.373], [3.187, 2.523, 23.513], [4.112, 9.424, 16.005], [1.536, 2.483, 19.862], [0.378, 9.532, 23.441], [9.245, 7.951, 13.705], [1.755, 9.528, 21.974], [0.345, 7.776, 21.496], [2.871, 0.78, 21.688], [3.188, 9.525, 23.499], [6.781, 7.863, 17.885], [0.122, 0.789, 19.468], [5.349, 4.302, 19.274], [1.923, 2.273, 16.108], [8.437, 6.035, 23.512], [9.59, 0.781, 23.082], [5.598, 0.787, 21.499], [1.751, 2.527, 21.987], [1.304, 9.743, 15.647], [5.626, 9.528, 23.446], [9.353, 7.94, 17.672], [7.003, 6.03, 21.984], [5.382, 0.4, 15.943], [8.118, 4.281, 21.704], [9.337, 4.478, 17.535], [3.188, 6.03, 23.51], [5.467, 7.777, 19.441], [7.006, 9.532, 21.982], [1.468, 9.478, 19.871], [1.425, 4.165, 17.932], [8.07, 9.537, 18.184], [6.659, 2.476, 19.748], [4.336, 7.775, 23.074], [1.75, 6.025, 21.986], [8.44, 9.531, 23.51], [2.72, 2.603, 18.063], [0.377, 6.032, 23.458], [7.003, 2.531, 21.989], [4.107, 4.062, 17.514], [4.178, 2.568, 19.591], [6.726, 9.621, 19.832], [1.546, 0.679, 17.998], [9.557, 2.518, 19.438], [6.811, 6.051, 19.858], [1.643, 7.882, 17.671], [9.416, 9.588, 19.641], [8.439, 2.53, 23.518], [5.626, 6.029, 23.45], [0.379, 2.527, 23.461], [2.867, 4.276, 21.701], [10.378, 1.356, 14.325], [1.684, 3.494, 14.302], [1.524, 10.49, 13.38], [2.702, 5.904, 17.873], [7.02, 10.167, 15.149], [9.486, 6.082, 19.489], [5.542, 4.482, 15.675], [7.993, 2.582, 17.87], [6.615, 0.6, 17.667], [4.364, 6.145, 19.244], [5.377, 6.502, 14.424], [8.117, 1.488, 14.162], [10.368, 7.427, 15.63], [6.974, 8.071, 14.097], [1.463, 6.093, 19.846], [8.19, 3.358, 15.469]]}, "structure_after_r2SCAN": {"cell_angstrom": [10.5, 10.5, 29.0], "elements": "Si Si O O O O O Si O O Si O O O Si O O O Si O O Si Si O O O O Si O O O O Si O Si O Si O Si O O O O O Si O Si Si Si O O Si Si O O O O O O Si O O O O O Si O Si Si O Si O O O O Hf O Hf Hf Hf O O O O O O Hf Hf Hf O O O Hf Hf Hf O O O O O Hf O O O O Hf Hf O O Hf O Hf O O O Hf Hf O O O Hf Hf O O Hf O Hf Hf O Hf O Hf O O O O O O O O O O O O O Ca Ca Ca O O Ca Ca O O O Ca Ca Ca O O", "tags": "0001110101000000110010010001101100011110110111111000000001011011000101102221221221121121121221121121222211112222121212121211112221221111111122221111111111111111", "positions_angstrom": [[7.484, 8.54, 6.447], [7.099, 0.85, 6.435], [1.597, 6.34, 6.104], [5.177, 0.396, 12.212], [5.375, 2.005, 14.22], [6.748, 8.768, 11.993], [4.735, 9.194, 9.113], [2.176, 7.52, 11.51], [6.748, 2.186, 5.569], [9.824, 2.119, 11.395], [2.865, 2.581, 6.572], [6.34, 3.605, 7.679], [8.898, 7.745, 6.493], [1.711, 3.65, 6.135], [1.023, 4.974, 6.746], [5.766, 0.5, 7.335], [5.124, 5.502, 11.953], [-0.063, 5.179, 14.574], [5.43, 6.338, 6.21], [4.28, 2.982, 5.932], [7.837, 0.684, 11.93], [6.027, 9.98, 8.585], [9.657, 0.68, 8.265], [10.152, 9.941, 11.866], [5.428, 6.012, 7.825], [2.886, 7.628, 8.061], [1.308, 4.886, 8.348], [5.054, 4.343, 10.879], [1.465, 6.326, 10.654], [9.919, 5.189, 6.554], [6.533, 0.175, 9.928], [8.146, 6.268, 15.444], [6.574, 5.019, 8.462], [10.076, 2.051, 9.06], [5.82, 3.424, 6.138], [9.893, 4.682, 10.194], [6.491, 10.227, 11.521], [3.751, 4.464, 9.864], [4.261, 6.045, 13.232], [6.456, 7.503, 5.78], [1.526, 3.197, 10.323], [9.614, 7.298, 11.013], [7.07, 8.876, 7.995], [3.39, 7.214, 12.468], [9.958, 8.326, 12.237], [6.395, 4.633, 9.994], [9.073, 4.901, 15.374], [4.591, 1.832, 12.752], [9.253, 0.58, 11.138], [3.097, 2.569, 8.171], [2.08, 8.963, 5.975], [1.762, 10.338, 6.806], [2.645, 7.499, 6.456], [8.332, 1.097, 7.455], [2.472, 10.2, 8.249], [7.482, 9.965, 5.635], [10.321, 6.966, 8.505], [2.532, 8.725, 10.465], [4.007, 6.961, 5.767], [10.44, 6.266, 10.036], [3.007, 1.77, 12.886], [2.395, 1.121, 6.051], [9.279, 10.383, 9.63], [5.111, 2.92, 11.634], [0.201, 0.15, 7.135], [9.241, 6.435, 7.384], [7.943, 5.784, 8.075], [10.403, 3.105, 10.223], [3.154, 8.936, 8.983], [1.078, 8.112, 12.566], [2.464, 3.809, 9.145], [5.884, 4.93, 5.482], [5.633, 4.582, 21.0], [5.635, 8.083, 20.994], [8.16, 1.089, 21.194], [0.292, 8.066, 18.86], [8.157, 8.087, 21.191], [4.376, 1.082, 22.578], [5.342, 1.2, 18.921], [9.626, 4.585, 22.589], [2.906, 8.079, 21.184], [4.254, 9.64, 18.643], [4.062, 1.246, 17.138], [0.386, 1.095, 20.996], [3.383, 4.872, 13.857], [6.701, 4.806, 17.338], [4.378, 4.58, 22.583], [0.516, 1.153, 15.724], [2.725, 9.828, 17.301], [5.666, 2.834, 22.957], [9.328, 0.932, 16.87], [0.382, 4.583, 21.006], [9.626, 8.086, 22.578], [8.026, 6.428, 17.616], [0.164, 4.615, 18.872], [3.227, 2.828, 23.012], [4.112, 9.486, 15.799], [1.549, 2.823, 19.367], [0.418, 9.837, 22.94], [9.223, 8.193, 13.607], [1.794, 9.833, 21.473], [0.384, 8.081, 20.996], [2.91, 1.086, 21.187], [3.227, 9.83, 22.998], [6.764, 8.131, 17.34], [0.076, 1.116, 19.003], [5.363, 4.583, 18.827], [1.934, 2.535, 15.658], [8.476, 6.341, 23.011], [9.63, 1.086, 22.581], [5.637, 1.093, 20.998], [1.79, 2.833, 21.486], [1.368, 9.961, 15.286], [5.666, 9.834, 22.945], [9.343, 8.182, 17.162], [7.042, 6.335, 21.483], [5.352, 0.469, 15.672], [8.158, 4.586, 21.203], [9.365, 4.786, 17.03], [3.228, 6.335, 23.009], [5.512, 8.074, 18.954], [7.045, 9.837, 21.481], [1.548, 9.728, 19.322], [1.467, 4.485, 17.409], [8.037, 9.829, 17.576], [6.673, 2.797, 19.304], [4.375, 8.08, 22.573], [1.79, 6.33, 21.485], [8.479, 9.836, 23.009], [2.722, 2.9, 17.593], [0.417, 6.337, 22.957], [7.042, 2.836, 21.488], [4.153, 4.302, 17.075], [4.18, 2.849, 19.143], [6.804, 9.88, 19.315], [1.517, 0.99, 17.582], [9.576, 2.835, 18.956], [6.85, 6.38, 19.365], [1.617, 8.1, 17.21], [9.457, 9.9, 19.022], [8.478, 2.835, 23.017], [5.666, 6.334, 22.95], [0.418, 2.832, 22.96], [2.907, 4.582, 21.2], [10.424, 1.511, 13.911], [1.556, 3.634, 13.82], [1.641, 10.542, 13.09], [2.795, 6.181, 17.316], [7.111, 10.152, 15.171], [9.5, 6.367, 19.004], [5.628, 4.5, 15.329], [8.001, 2.882, 17.445], [6.586, 0.963, 17.279], [4.4, 6.451, 18.738], [5.287, 6.554, 14.34], [8.148, 1.532, 14.109], [10.594, 7.688, 15.32], [7.018, 8.004, 14.17], [1.488, 6.369, 19.343], [8.134, 3.591, 15.042]]}, "run_times": ["melt and quench of 2 cells with the learned potential PET-MAD, 64 runs (160 atoms): 2,224 to 5,007 s each on 4 vCPUs (AMD EPYC, Intel Xeon).", "r²SCAN relaxation, 128 runs (160 atoms): 94 to 841 s each on 16 vCPUs (AMD EPYC, Intel Xeon).", "HSE06 single point, 4 runs (160 atoms): 440 to 697 s each on 16 vCPUs (AMD EPYC, Intel Xeon)."]}